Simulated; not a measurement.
{"formula": "RbK2Tl3I6", "space_group": "C2/m", "property": "relaxed structure and formation energy", "method": {"name": "r²SCAN+rVV10", "program": "our DFT code"}, "notes": ["A learned potential took the relaxation's first steps, and DFT finished it. No distortion of lower symmetry was looked for, except any that an order of spins or orbitals brings, so the crystal may be unstable against one.", "The values with spin–orbit coupling rest on a further run, with no atom moved. All the others leave it out. In our tests on six compounds, our DFT code and VASP differed by 0.01 eV per atom on average in the coupling's effect on the formation energy.", "The hull is built from a list of measured and predicted phases of these elements, in the same method. Most of those were relaxed by a learned potential and then loosely by DFT, which in a few left the potential's cell as it was.", "Without spin–orbit coupling, which lowers free atoms of Tl, Pb, Bi and Po, the cohesive energy is too high.", "A label such as Tl1 counts that element's sites, in the structure's order.", "The formation energy is relative to bcc Rb, bcc K, hcp Tl and solid I₂.", "Our list of phases has no other structure of this formula, so none was compared.", "Without spin–orbit coupling, the gap in r²SCAN+rVV10 of a halide of Tl or Pb is typically about 10% too narrow.", "With spin–orbit coupling a gap in r²SCAN+rVV10 is usually too narrow, so it needn't be nearer the real one than the gap without."], "structure": {"cell": {"a": 21.715, "b": 4.965, "c": 9.985, "beta": 103.53}, "sites": [["Rb", "2a", 0, 0, 0], ["K", "4i", 0.3321, 0, 0.6644], ["Tl", "2c", 0, 0, 0.5], ["Tl", "4i", 0.3346, 0, 0.1674], ["I", "4i", 0.1667, 0, 0.5841], ["I", "4i", 0.1707, 0, 0.0873], ["I", "4i", 0.4978, 0, 0.7414]], "relaxed_in": "r²SCAN+rVV10", "before_relaxation": {"source": "a calculated one from the Alexandria database", "space_group": "C2/m", "cell": {"a": 22.179, "b": 5.072, "c": 10.183, "beta": 103.45}, "sites": [["Rb", "2a", 0, 0, 0], ["K", "4i", 0.332, 0, 0.6665], ["Tl", "2c", 0, 0, 0.5], ["Tl", "4i", 0.3336, 0, 0.1693], ["I", "4i", 0.1664, 0, 0.5818], ["I", "4i", 0.1703, 0, 0.0849], ["I", "4i", 0.4981, 0, 0.7407]]}}, "values": {"formation_energy_eV_per_atom": -1.194, "energy_above_hull_meV_per_atom": 17, "cohesive_energy_eV_per_atom": 2.73, "band_gap_eV": 3.37, "gap_is_direct": true, "least_direct_gap_eV": 3.37, "density_g_per_cm3": 4.88, "volume_Å3_per_atom": 43.61, "magnetic_order": "none", "formation_energy_with_spin_orbit_eV_per_atom": -1.144, "band_gap_with_spin_orbit_eV": 2.98, "least_direct_gap_with_spin_orbit_eV": 2.98, "dimensions_of_bonding": 3, "is_polar": false, "nearest_neighbours_Å": {"Tl–I": 3.46, "K–I": 3.49, "Rb–I": 3.57}, "neighbours": {"Rb": "6 I (4 at 3.57 and 2 at 3.60 Å) [RbI₆ octahedron]", "K": "6 I at 3.49 to 3.52 Å [KI₆ octahedron]", "Tl1": "6 I (4 at 3.47 and 2 at 3.52 Å) [TlI₆ octahedron]", "Tl2": "6 I (1 at 3.46, 2 at 3.51 and 3 at 3.54 Å) [TlI₆ octahedron]", "I1": "3 K (1 at 3.49 and 2 at 3.51 Å) and 3 Tl (2 at 3.51 and 1 at 3.52 Å)", "I2": "3 Tl (1 at 3.46 and 2 at 3.54 Å), 2 K at 3.52 Å and 1 Rb at 3.60 Å", "I3": "3 Tl (2 at 3.47 and 1 at 3.54 Å), 1 K at 3.50 Å and 2 Rb at 3.57 Å"}, "lowest_mixture_of_other_formulas": [{"formula": "TlI", "space_group": "Cmcm", "share_of_atoms": 0.5, "formation_energy_eV_per_atom": -0.724, "structure_is_from": "the Materials Project"}, {"formula": "KI", "space_group": "Fm-3m", "share_of_atoms": 0.333, "formation_energy_eV_per_atom": -1.693, "structure_is_from": "the Materials Project"}, {"formula": "RbI", "space_group": "Fm-3m", "share_of_atoms": 0.167, "formation_energy_eV_per_atom": -1.71, "structure_is_from": "the Materials Project"}], "energy_above_that_mixture_meV_per_atom": 17}, "notes_on_the_results": {"notes": ["Through its 6 I, each Tl shares edges with 6 Tl. That count leaves out Rb and K.", "No moments survive from a start with parallel spins.", "The band gap is direct, at the zone-boundary point k = (1, 0, −0.5). Here k is in the reciprocal axes of the conventional cell."], "on_the_method": {"known_error": "On compounds with a large volume per atom in our tests, it missed measured formation enthalpies by 0.06 eV per atom and volumes by 1.7% on average. Its competing phases and elements may have used any of our builds. Put on one zero, their energies agreed within 0.13 meV per atom in nine of ten, but about one magnetic run in fifty ended in another state."}}, "run_times": {"relaxation_and_ground_state": ["The learned potential PET-MAD, first guess at the structure, which DFT may not use (12 atoms): 12 s on 4 vCPUs (AMD EPYC).", "Our DFT code, r²SCAN+rVV10 single point, 2 runs (12 atoms): 10 s (15 k-points) and 28 s (24 k-points, spin-polarised) on 4 vCPUs (Intel Xeon).", "Our DFT code, r²SCAN+rVV10 relaxation, 2 runs (12 atoms): 8 s (24 k-points, 6 steps) and 8 s (96 k-points, 2 steps) on 16 vCPUs (AMD EPYC).", "Our DFT code, r²SCAN+rVV10 single point with band energies, 2 runs (12 atoms, 24 k-points): 6 s (bands at 18 k-points) and 10 s (bands at 61 k-points) on 16 vCPUs (AMD EPYC).", "Our DFT code, r²SCAN+rVV10+SOC single point with band energies, 2 runs (12 atoms, 15 k-points): 12 s (with a search for the band edges over many further k-points) and 15 s (bands at 12 k-points) on 16 vCPUs (AMD EPYC).", "Together these used 19 vCPU-minutes."]}}